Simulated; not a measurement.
{"property": "core-level binding energies and their shifts (XPS)", "surface": "Si(100)-(2×1), with one NH₂ and one H on each dimer, and every NH₂ on the same side of the row", "species": "SiH2I2 (diiodosilane), after a reaction on the surface. It is split into H2ISi (bonded to the surface's N) and I (with no bond to the surface). Within the adsorbate 1 I–Si bond opened.", "structure_from": "r²SCAN+rVV10 in our DFT code relaxed it, after a search with a learned potential. That search was for the whole adsorbate and met this product on the way, so other products may lie lower, and the barrier to it wasn't calculated. In that functional it lies at -0.69 eV from the clean slab and the free adsorbate.", "series": ["Core levels of the products of the adsorption of the disubstituted silanes, SiH2X2, on Si(100)-(2×1), with one NH₂ and one H on each dimer, and every NH₂ on the same side of the row, changing the group X", "Core levels of the products of the adsorption of SiH2I2 on Si(100), changing how the surface is ended"], "slab": "The slab was cut from the bulk crystal, with 7 atomic layers and an H-capped back. The lowest 2 layers and their H are held. The top's arrangement is the lowest in DFT of several that annealing with the learned potential PET-MAD-S proposed. Here its cell has 57 Si, 30 H, 4 N and 2 I in all, on 1.18 nm², which makes 0.85 of the added species per nm².", "definition": "A binding energy is the energy that takes one electron out of that atom's core shell, with the other electrons relaxed and the nuclei held, as in the main line of an X-ray photoelectron spectrum (XPS). It counts from the clean face's vacuum level, with the substrate's own lines held where they are on the clean face, as spectra are aligned in practice. A measured spectrum counts from the sample's Fermi level, and so lies several eV lower, so it's the distances between the lines here, the substrate's included, that compare with one. A shift is this line less the other, so that a positive one is a higher binding energy. Its initial-state part is the change in the depth of the shell's Kohn–Sham level without a hole, and its final-state part is the rest, which is negative where the hole is better screened. Satellites, multiplets and vibrations are left out.", "method": "Plane-wave PAW DFT in VASP 6.6.1, in r²SCAN, HSE06 and PBEsol, all on that one structure, with a cutoff of 450 eV, real-space projectors, Gaussian smearing of 0.05 eV, a shifted 2×2 mesh, and the Coulomb kernel cut off across the vacuum. The PAW files are Si_GW, H, N_GW and I. Each energy is the difference of two self-consistent total energies, with and without the hole (ΔSCF). The hole is spherical and has no spin, and the rest of the core is frozen. The runs have no spin. The electron leaves the slab. Our own classical correction turns the thin slab, with a hole in every cell, into a thick solid with one hole. It treats the hole as a charge in a layered dielectric (after Komsa and Pasquarello, Phys. Rev. Lett. 110, 095505, 2013), whose permittivity is the slab's own answer to a field in r²SCAN. With a hole the bands' fillings are held, with few or no empty bands, so VASP's warnings of too few bands and of their order are expected. The energy is minimised until a step gains under 3 meV, or for at most 16 steps (twice, if those still gain over 30), in PBEsol from the ground state's orbitals, and then in each other functional from the last one's. That aims at the state which grows out of the ground state, though where the hole pulls an empty level down, electrons can drift into it. HSE06 took one point of that mesh, plus r²SCAN's change from there to the whole mesh. Charges are Bader's, from critic2, and count the hole's own. They're only a rough guide to a shift, since a hole makes its atom's basin swell, and the border between two atoms of one element moves easily. So a species' gain of Bader electrons overstates what the hole draws from the slab, most of all where its atom is bonded to the surface. A bond here is a distance within about 0.4 Å of the sum of two covalent radii. For H that is 0.3 Å, so a line's fragment may be named without an H that bridges to the surface.", "scale": "The calculation gives only differences, so each functional is made to match one measured line of each element, which no shift depends on: Si 2p3/2 at 107.1 eV in SiH4 gas (our estimate from the 107.3 eV that Ozaki et al., 2016 give for Si 2p, which we take for the doublet's centre); I 3d5/2 at 627.56 eV in HI gas (as given by Beach, 1985); N 1s at 405.52 eV in NH3 gas (as given by Jana and Herbert, 2023).", "known_errors": "Our lab check was on bare and ended faces of Si, Ge, diamond and SiC, small organic molecules on Si and Ge, and bare III–V faces. r²SCAN missed 31 measured shifts between two lines of one element in one sample by 0.12 eV on average, or 25% of their mean size (HSE06 by 0.12 eV and PBEsol by 0.14 eV), and by 0.6 at most, and had the right sign in 24 of the 25 of 0.2 eV or more. It missed 6 distances between lines of unlike elements by 0.17 eV on average, or 0.06% (HSE06 by 0.16 eV and PBEsol by 0.24 eV), and by 0.3 at most. In a change of those from one species or surface to another it missed by 0.23 eV, or 25% of the changes' mean size. That met our own marks. It had no case like this one, with such a species on this sort of substrate, so these values' errors may be larger. On the molecules by which we chose the PAW files, r²SCAN's shifts differed on average from those of all-electron PySCF, whose whole core relaxes, by 0.18 eV for Si (7%; 6 molecules; 0.11 eV in the final-state part alone), 0.05 eV for I (1%; 3 molecules; 0.32 eV in the final-state part alone) and 0.04 eV for N (1%; 8 molecules; 0.02 eV in the final-state part alone). In tests on a few insulators and semiconductors, a line moved by 0.03 eV on average and 0.16 at most with the holes twice as far apart, at the same coverage (21 holes, in PBEsol); by 0.03 eV on average and 0.10 at most with a thicker slab (9 holes, in PBEsol); by 0.01 eV on average and 0.08 at most with a finer k-mesh (15 holes, in PBEsol); by 0.03 eV on average and 0.13 at most with a cutoff of 600 eV and exact projectors (9 holes, in r²SCAN). No shift of a surface species from a free molecule was checked against measurements, and such a one also has the error of the face's vacuum level. The lines are for this coverage, and include the field of the species in the other cells. In three PBEsol tests outside metals, a quarter of the coverage moved a line by 0.14 to 0.37 eV, or 14 to 27% of the species' change to the vacuum level. A line also depends on its structure: bonds 0.02 Å shorter moved one molecule's Hf 4f by 0.22 eV.", "substrate": {"about": "Its own lines are of a hole on one atom near the clean slab's middle, which is only 6 Å under its outermost atoms, moved by their initial-state shifts to the mean of that element's atoms there.", "binding_energy_eV": {"Si 2p3/2": {"r²SCAN": 103.25, "HSE06": 103.36, "PBEsol": 103.39}}, "standard_deviation_of_those_atoms'_levels_in_r²SCAN_eV": {"Si": 0.16}, "electronic_permittivity_in_the_slab's_middle_in_r²SCAN": 11.7, "change_of_the_vacuum_level_from_the_clean_face's_in_r²SCAN_eV": 0.46}, "lines": [{"line": "Si 2p3/2", "atom": "Si1", "which_is": "Si in H2ISi, bonded to 2 H and I, and to N of the surface", "atoms_like_it_with_itself": 1, "bond_lengths_ang": {"H": [1.47, 1.47], "I": [2.45], "surface N": [1.81]}, "height_over_the_clean_face's_outermost_heavy_atom_ang": 1.5, "binding_energy_eV": {"r²SCAN": 106.35, "HSE06": 106.44, "PBEsol": 106.19}, "shifts": [{"from": "the substrate's own line", "eV": {"r²SCAN": 3.1, "HSE06": 3.08, "PBEsol": 2.8}, "initial-state_part_in_r²SCAN_eV": 1.79, "final-state_part_in_r²SCAN_eV": 1.31}, {"from": "free SiH2I2's Si bonded to 2 H and 2 I", "eV": {"r²SCAN": -1.68, "HSE06": -1.64, "PBEsol": -1.78}, "initial-state_part_in_r²SCAN_eV": -0.37, "final-state_part_in_r²SCAN_eV": -1.31}], "in_r²SCAN": {"bader_charge_without_and_with_the_hole_e": [2.58, 1.6], "species'_gain_of_bader_electrons_with_the_hole": 0.38, "correction_for_the_hole's_images_already_included_eV": 3.02}}, {"line": "I 3d5/2", "atom": "I2", "which_is": "I in H2ISi, bonded to Si", "atoms_like_it_with_itself": 1, "bond_lengths_ang": {"Si": [2.45]}, "height_over_the_clean_face's_outermost_heavy_atom_ang": 2.2, "binding_energy_eV": {"r²SCAN": 624.88, "HSE06": 624.91, "PBEsol": 624.83}, "shifts": [{"from": "free SiH2I2's I bonded to Si", "eV": {"r²SCAN": -1.76, "HSE06": -1.73, "PBEsol": -1.82}, "initial-state_part_in_r²SCAN_eV": -0.41, "final-state_part_in_r²SCAN_eV": -1.35}], "in_r²SCAN": {"bader_charge_without_and_with_the_hole_e": [-0.57, 0.11], "species'_gain_of_bader_electrons_with_the_hole": 0.16, "correction_for_the_hole's_images_already_included_eV": 3.13}}, {"line": "I 3d5/2", "atom": "I3", "which_is": "I (which has no bond to the surface)", "atoms_like_it_with_itself": 1, "hydrogen_bonds": ["accepted from N, 2.43 Å from the H", "accepted from N, 2.67 Å from the H"], "height_over_the_clean_face's_outermost_heavy_atom_ang": 0.6, "binding_energy_eV": {"r²SCAN": 622.36, "HSE06": 622.36, "PBEsol": 622.51}, "shifts": [{"from": "free SiH2I2's I bonded to Si", "eV": {"r²SCAN": -4.28, "HSE06": -4.28, "PBEsol": -4.14}, "initial-state_part_in_r²SCAN_eV": -2.4, "final-state_part_in_r²SCAN_eV": -1.88}], "in_r²SCAN": {"bader_charge_without_and_with_the_hole_e": [-0.67, 0.04], "species'_gain_of_bader_electrons_with_the_hole": 0.23, "correction_for_the_hole's_images_already_included_eV": 2.86}}, {"line": "N 1s", "atom": "N4", "which_is": "surface N bonded to 2 H and Si, and to Si of the species", "atoms_like_it_with_itself": 1, "bond_lengths_ang": {"H": [1.05, 1.05], "Si": [1.89], "species Si": [1.81]}, "hydrogen_bonds": ["donated to N, 1.92 Å from the H", "donated to I, 2.43 Å from the H"], "height_over_the_clean_face's_outermost_heavy_atom_ang": 0.0, "binding_energy_eV": {"r²SCAN": 403.94, "HSE06": 404.0, "PBEsol": 403.86}, "in_r²SCAN": {"bader_charge_without_and_with_the_hole_e": [-1.83, -1.61], "correction_for_the_hole's_images_already_included_eV": 2.79}}], "agreement_of_the_functionals": {"shifts_whose_sign_they_agree_on": 4, "shifts_whose_sign_they_disagree_on": 0, "their_mean_span": "0.17 eV, or 6% of the shifts' mean size"}, "clean_face's_top_atoms'_binding_energies_in_r²SCAN_eV": ["N bonded to 2 H and Si, 0.0 Å deep: 402.50", "Si bonded to N and 3 Si, 1.7 Å deep: 103.94", "Si bonded to H and 3 Si, 1.7 Å deep: 103.53", "Si bonded to 4 Si, 2.9 Å deep: 103.11"], "structure": {"about": "In Å, with z along the outward normal. The atoms with lines are numbered, and the rest of the species and the slab's nearest atoms follow.", "cell_ang": [[10.872, 0.0, 0.0], [0.0, 10.872, 0.0], [0.0, 0.0, 24.0]], "atoms": ["Si1 0.00 0.00 0.00", "I2 0.00 -2.35 0.70", "I3 -0.83 3.30 -0.89", "N4 -1.03 0.06 -1.49", "H -0.63 0.76 1.09", "H 1.37 0.40 -0.37", "H -1.80 -0.66 -1.43", "H -1.45 1.02 -1.44", "Si -0.27 -0.07 -3.21", "H 2.82 2.50 -0.74", "H 1.80 3.73 -1.06", "H 1.88 -2.09 -1.81", "N -3.21 -1.96 -1.56", "H -0.92 6.28 -1.72", "H -3.81 3.38 -1.72", "N 2.64 3.25 -1.39", "Si -2.06 -0.91 -4.49", "H -4.05 -1.41 -1.45", "Si 1.49 -1.72 -3.20", "H -3.19 -2.65 -0.81", "H 4.61 0.61 -1.80"]}, "run_times": ["the ground state of a slab in VASP, in PBEsol and then r²SCAN, with its answer to a field (93 atoms): 379 s on 16 vCPUs (AMD EPYC).", "the ground state of a slab in VASP, in PBEsol and then r²SCAN and then HSE06 (93 atoms): 424 s on 16 vCPUs (Intel Xeon).", "a core hole of a slab in VASP, in PBEsol and then r²SCAN, 4 runs (93 atoms): 223 to 269 s each on 16 vCPUs (AMD EPYC, Intel Xeon).", "a core hole of a slab in VASP, in PBEsol and then r²SCAN and then HSE06, 4 runs (93 atoms): 326 to 538 s each on 16 vCPUs (AMD EPYC, Intel Xeon)."]}